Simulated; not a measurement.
{"formula": "Sc2IrAl", "space_group": "P4/mmm", "property": "plasma frequency and Fermi velocity", "method": {"name": "r²SCAN", "program": "The DFT code and BoltzTraP2 26.3.1", "known_error": "In our tests on 28 metals, its plasma frequencies missed the measured ones by 13% in the median and were mostly too high, most of all in the magnets Fe and FeSn, at 1.7 and 2.6 times the measured."}, "notes": ["BoltzTraP2 interpolated the bands from 256 irreducible k-points. The sums over the Fermi surface are at 300 K, without spin–orbit coupling. The plasma frequency is Drude's, unscreened. All electrons are taken to have one mean free path λ, which isn't calculated. Correlations that make electrons heavier are left out."], "structure": {"cell": {"a": 3.307, "c": 6.532}, "sites": [["Sc", "2g", 0, 0, 0.2347], ["Ir", "1c", 0.5, 0.5, 0], ["Al", "1d", 0.5, 0.5, 0.5]], "relaxed_in": "r²SCAN", "starting_structure": "a calculated one from the Alexandria database"}, "values": {"plasma_frequency_eV": 4.47, "rms_fermi_velocity_1e5_m_per_s": 5.21, "resistivity_times_mean_free_path_1e-16_ohm_m2": 14.0, "lowest_plasma_frequency_eV": 3.71, "highest_plasma_frequency_eV": 4.8, "resistivity_times_mean_free_path_along_best_axis_1e-16_ohm_m2": 12.1, "resistivity_times_mean_free_path_along_worst_axis_1e-16_ohm_m2": 20.1}, "ground_state": {"method": "r²SCAN", "program": "dft", "energy_above_hull_meV_per_atom": 80, "magnetic_order": "none"}, "notes_on_the_results": {"notes": ["The plasma frequency is 4.80 eV in the ab plane and 3.71 along c, with a root mean square of 4.47. On their own k-mesh, these sums have 0.50 states per eV and atom at the Fermi level.", "The resistivity times λ is 12.1 × 10⁻¹⁶ Ω m² in the ab plane and 20.1 along c, with a harmonic mean of 14.0."]}, "run_times": {"this_property": ["r²SCAN single point with band energies, 3 runs (4 atoms, 576 k-points): from 8 s (bands at 108 k-points) to 11 s (bands at 320 k-points) on 4 vCPUs (AMD EPYC), summing to 30 s.", "BoltzTraP2, band interpolation and Boltzmann transport, 2 runs (4 atoms, 5 bands): 9 s (108 irreducible k-points) and 9 s (256 irreducible k-points) on 4 vCPUs (Intel Xeon).", "Together these used 3.2 vCPU-minutes."]}}